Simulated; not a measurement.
{"formula": "RuSb2", "space_group": "Pnnm", "property": "relaxed structure and ground state", "method": {"name": "revPBE", "program": "dft", "in_general": "The crystal is relaxed with density functional theory in a plane-wave PAW code, using revPBE, a GGA functional, with spin. DFT starts from a learned potential's guess (PET-MAD or PET-OMat) where that lies near the starting structure, and from the starting structure too where the guess goes far. A few collinear magnetic orders are tried wherever a moment survives, and the relaxation keeps the starting symmetry unless such an order lowers it. All this is at 0 K, for perfectly ordered crystals, without zero-point energy, spin–orbit coupling, a Hubbard U or long-range dispersion forces."}, "structure": {"cell": {"a": 6.047, "b": 6.777, "c": 3.242}, "sites": [["Ru", "2a", 0, 0, 0], ["Sb", "4g", 0.1824, 0.3578, 0]], "relaxed_in": "revPBE", "starting_structure": "a measured one from the Crystallography Open Database", "before_relaxation": {"space_group": "Pnnm", "cell": {"a": 5.951, "b": 6.674, "c": 3.179}, "sites": [["Ru", "2a", 0, 0, 0], ["Sb", "4g", 0.1812, 0.359, 0]]}}, "values": {"volume_Å3_per_atom": 22.14, "density_g_per_cm3": 8.61, "formation_energy_eV_per_atom": -0.211, "band_gap_eV": 0.0, "magnetic_order": "none"}, "measured": ["Measured at an unlisted temperature: a = 5.951 Å, b = 6.674 Å and c = 3.179 Å (Acta Chemica Scandinavica A 31, 253, 1977; COD 9009915). The relaxed volume is 5.2% larger. In the measured cell, the relaxed fractional coordinates put every atom within 0.02 Å of its measured place."], "notes_on_the_results": {"notes": ["Relaxed RuSb₂: space group Pnnm, 6 atoms in the primitive cell, 22.14 Å³ per atom, 8.61 g/cm³", "Neighbours: Ru has 6 Sb (2 at 2.66 and 4 at 2.69 Å) and 2 Ru at 3.24 Å. Sb has 3 Ru (1 at 2.66 and 2 at 2.69 Å) and 1 Sb at 2.93 Å.", "Formation energy: −0.211 eV per atom, from hcp Ru (space group P6_3/mmc) and rhombohedral Sb (space group R-3m).", "Magnetism: no moments. No lower state came from starting with parallel spins.", "Band gap (revPBE): none, or under 0.05 eV, as the valence and conduction bands touch or nearly do. They are at most 0.04 eV apart, and the search goes no further. The density of states at the Fermi level, averaged over about 0.1 eV, is 0.03 per eV per atom."]}, "run_times": {"this_calculation": ["revPBE single point, 6 runs (6 atoms): from 4 s (320 k-points) to 12 s (270 k-points, spin-polarised, light settings) on 4 vCPUs (AMD EPYC), summing to 43 s.", "revPBE relaxation (6 atoms, 160 k-points, 7 steps): 19 s on 4 vCPUs (AMD EPYC).", "revPBE single point with band energies, 3 runs (6 atoms, 168 k-points): from 3 s (bands at 18 k-points) to 10 s (bands at 178 k-points) on 4 vCPUs (AMD EPYC), summing to 16 s.", "revPBE single point with band energies (6 atoms, 168 k-points, bands at 922 k-points): 9 s on 16 vCPUs (AMD EPYC).", "Together these used 7.6 vCPU-minutes."]}}